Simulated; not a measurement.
{"material": "amorphous Hf₅₈Si₂₅Nb₁₇ oxide", "nominal_atomic_percent": {"Hf": 18.8, "Nb": 5.51, "O": 67.59, "Si": 8.1}, "how_its_cells_were_made": "The learned potential PET-MAD-S 1.6 cooled 6 melts of about 101 atoms (starting temperature 4000 to 4500 K) at 88 to 98 K/ps, with its pressure corrected to DFT's, to 45% of their starting temperature, and then to 300 K in a few ps. VASP, in r²SCAN+rVV10 without spin, then relaxed each glass's atoms and volume at 0 K. Springs kept the hot anions from pairing. So fast a quench leaves more disorder than a real glass has, and the composition may really crystallise or unmix.", "cell": "Number 5 of 6. One cell's values scatter about the glass's.", "atoms_in_the_cell": {"Hf": 19, "Nb": 6, "O": 69, "Si": 8}, "structure": {"method": "A learned potential's quench, last relaxed in r²SCAN+rVV10 by our DFT code.", "cubic_cell_side_angstrom": 11.181, "positions_angstrom": {"Hf": [[11.07, 0.86, 1.64], [3.33, 10.43, 1.03], [0.94, 10.83, 9.87], [11.12, 5.05, 8.86], [4.25, 7.88, 2.77], [1.71, 6.86, 6.65], [6.22, 7.16, 8.16], [8.58, 8.95, 5.93], [8.86, 0.01, 8.61], [3.8, 9.64, 8.6], [8.58, 10.67, 3.04], [6.02, 1.04, 1.6], [6.56, 4.51, 5.19], [0.7, 10.84, 6.58], [3.45, 2.8, 2.78], [9.69, 4.9, 5.89], [0.86, 9.22, 3.78], [5.73, 3.76, 11.12], [9.08, 2.17, 10.99]], "Nb": [[3.35, 4.72, 8.93], [6.72, 0.66, 5.38], [1.12, 6.05, 2.85], [6.41, 9.56, 11.08], [9.32, 6.81, 3.56], [8.04, 4.17, 8.71]], "O": [[10.24, 6.74, 9.15], [0.24, 5.52, 6.79], [9.75, 3.24, 4.94], [0.64, 5.11, 1.32], [6.36, 3.54, 9.22], [5.17, 11.11, 0.03], [9.85, 3.97, 7.75], [7.61, 6.01, 8.89], [0.1, 1.37, 5.9], [10.67, 10.33, 2.67], [1.46, 0.01, 0.71], [5.86, 6.71, 2.4], [10.73, 5.53, 4.04], [8.51, 6.43, 1.91], [9.2, 7.03, 5.59], [2.91, 5.06, 6.41], [2.05, 1.29, 9.35], [3.83, 6.54, 4.58], [4.74, 8.91, 1.15], [1.44, 7.47, 4.74], [2.59, 9.34, 2.62], [2.87, 9.74, 10.33], [4.39, 0.32, 8.44], [1.17, 4.01, 10.14], [1.99, 10.1, 8.02], [0.51, 8.15, 7.47], [0.17, 1.8, 3.34], [7.7, 10.33, 10.01], [9.04, 1.01, 1.64], [5.18, 3.04, 1.78], [4.84, 0.22, 5.54], [10.81, 2.8, 0.76], [6.89, 8.4, 6.8], [4.02, 0.84, 2.12], [10.77, 9.67, 5.38], [7.76, 4.56, 6.76], [2.61, 1.08, 6.75], [6.75, 0.94, 3.43], [2.19, 10.49, 5.03], [3.89, 8.0, 6.94], [8.86, 8.62, 3.65], [8.49, 1.92, 9.07], [2.7, 6.7, 2.19], [1.91, 5.96, 8.66], [2.26, 4.56, 3.77], [10.34, 0.6, 10.64], [8.04, 5.28, 4.21], [7.12, 10.35, 1.55], [9.3, 4.15, 10.17], [4.64, 4.05, 4.4], [3.01, 1.76, 4.33], [9.12, 0.79, 4.48], [3.67, 2.99, 8.2], [9.3, 9.04, 7.93], [5.04, 8.61, 4.49], [7.07, 2.21, 0.31], [7.82, 0.04, 6.91], [3.86, 4.38, 10.67], [2.14, 2.94, 1.32], [11.13, 7.6, 2.69], [4.72, 5.83, 8.56], [7.41, 10.12, 4.69], [5.49, 8.65, 9.38], [6.75, 5.28, 0.39], [6.69, 2.51, 5.54], [10.81, 0.06, 8.21], [5.76, 6.27, 6.12], [7.11, 7.86, 0.3], [11.1, 9.1, 9.9]], "Si": [[3.24, 0.55, 5.33], [4.77, 7.5, 5.61], [10.57, 8.25, 8.66], [7.02, 6.58, 1.29], [3.39, 4.97, 4.88], [10.39, 1.81, 4.65], [0.96, 3.7, 0.53], [3.19, 1.43, 8.25]]}}, "density": {"method": "The volume that VASP's r²SCAN+rVV10 gave after the learned potential's quench.", "known_error": "It was 4% from the measured density (root mean square) in 45 oxide glasses and dense films.", "g_per_cm3": 6.27}, "thermal_conductivity": {"method": "Calculated by the harmonic theory of Allen and Feldman, in r²SCAN+rVV10 without spin, by our plane-wave PAW DFT code. That relaxed the cell's atoms again at its volume, to 0.003 eV/Å, and found its force constants by perturbation theory, at 500 eV and Γ. They were interpolated to 4×4×4 wavevectors, with the long-ranged forces of the Born charges. A mode's diffusivity sums its couplings to the others by the heat flux, and we gave that sum's delta function a Gaussian's standard deviation of 1.2 meV, which is four spacings of the lower half of the modes. The modes have Bose–Einstein statistics, and the structure is frozen at every temperature. Anharmonicity, the long free paths of sound waves, any electrons' heat and a film's interfaces are left out.", "known_error": "It usually reads low, and it failed its check on films. For about 55 bulk oxide glasses at room temperature, it gave a median 0.8 of the measured value, and 0.65 to 1.1 for eight in ten. About a quarter of those were measured as diffusivities, which we multiplied by our own heat capacities. For 19 oxide and nitride films the median was 0.8 too, but that range was 0.5 to 1.6, and it predicted the changes between one laboratory's films no better than assuming none. In–Zn and In–Ga–Zn oxides read 0.45 to 0.75, and no oxide of Hf or Zr could be checked. Other temperatures are nearly unchecked, and the cold values can be much lower still, as Si₃N₄'s was at 100 K.", "at_300_k_w_per_m_k": 0.687, "along_x_y_and_z_at_300_k_w_per_m_k": [0.709, 0.656, 0.697], "by_temperature_w_per_m_k": {"100 K": 0.363, "150 K": 0.484, "200 K": 0.572, "250 K": 0.638, "300 K": 0.687, "400 K": 0.753, "500 K": 0.793, "600 K": 0.818}}, "dielectric_response": {"method": "Perturbation theory in r²SCAN+rVV10 by our DFT code, on a shifted 2×2×2 mesh, with the ions' part from the harmonic modes at Γ. One soft mode can dominate that part in a cell.", "known_error": "These weren't themselves checked against measurements. In 356 oxide cells both constants were a median 2% above those of a method in VASP, whose static constant erred by about 25% against measured oxides. That one was 1.6 to 1.8 times too high for five of nine films with much La or Zr, and only 0.4 to 0.6 of the four highest measured constants, those of Nb₂O₅, SrTa₂O₆, LaLuO₃ and a bismuth borate.", "electronic_dielectric_constant": 3.69, "static_dielectric_constant": 14.5, "mean_born_charges_e": {"Hf": 4.85, "Nb": 5.78, "O": -2.27, "Si": 3.76}}, "run_times": ["r²SCAN+rVV10 relaxation, perturbation theory with a field and Allen–Feldman sums in our DFT code (102 atoms): 845 s on 16 vCPUs (AMD EPYC)."]}